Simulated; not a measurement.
{"formula": "Ca2Pt4Ga3Sn", "space_group": "P-4m2", "property": "electric field gradients and quadrupole couplings", "method": {"name": "r²SCAN", "program": "dft", "known_error": "These runs use's own PAW data, which differ from the ground state's."}, "notes": ["The gradients are for atoms at rest. Vzz is the tensor's principal value of largest size. A coupling is the size of eQVzz/h, for the isotope's tabulated quadrupole moment Q (Stone, IAEA, INDC(NDS)-0833, 2021). A site's number counts its element's sites in the structure's order.", "Spin–orbit coupling is left out, which can move the gradients at and beside Pt and Sn. In our tests it moved some heavy elements' by next to nothing, and Bi's in Bi₂Se₃ by over half."], "caution": "Some of these results are doubtful; see the notes after them.", "structure": {"cell": {"a": 4.203, "c": 10.956}, "sites": [["Ca", "2g", 0, 0.5, 0.2439], ["Pt", "1a", 0, 0, 0], ["Pt", "1b", 0.5, 0.5, 0], ["Pt", "2g", 0, 0.5, 0.6462], ["Ga", "1c", 0.5, 0.5, 0.5], ["Ga", "2g", 0, 0.5, 0.8707], ["Sn", "1d", 0, 0, 0.5]], "relaxed_in": "r²SCAN", "starting_structure": "a calculated one from the Alexandria database"}, "values": {"sites": {"Ca": {"Vzz_1e21_V_per_m2": 1.48, "asymmetry": 0.1, "isotope": "43Ca", "quadrupole_coupling_size_MHz": 1.46, "highest_NQR_line_MHz": 0.312}, "Pt1": {"Vzz_1e21_V_per_m2": 10.7, "asymmetry": 0.0, "Vzz_axis": "along c"}, "Pt2": {"Vzz_1e21_V_per_m2": 11.1, "asymmetry": 0.0, "Vzz_axis": "along c"}, "Pt3": {"Vzz_1e21_V_per_m2": -13.2, "asymmetry": 0.68, "Vzz_axis": "along c (towards a neighbouring Ga)"}, "Ga1": {"Vzz_1e21_V_per_m2": -3.48, "asymmetry": 0.0, "isotope": "69Ga", "quadrupole_coupling_size_MHz": 14.4, "highest_NQR_line_MHz": 7.19}, "Ga2": {"Vzz_1e21_V_per_m2": -6.77, "asymmetry": 0.02, "isotope": "69Ga", "quadrupole_coupling_size_MHz": 28.0, "highest_NQR_line_MHz": 14.0}, "Sn": {"Vzz_1e21_V_per_m2": -10.5, "asymmetry": 0.0}}}, "ground_state": {"method": "r²SCAN", "program": "dft", "energy_above_hull_meV_per_atom": 25, "magnetic_order": "none"}, "notes_on_the_results": {"notes": ["By Löwdin's projections in the DFT code, Pt1's d orbitals hold 9.02 electrons, and dxy + dx²−y² − (dxz + dyz)/2 − dz² is −0.10, with z along the axis of Vzz; Pt2's d orbitals hold 9.02 electrons, and dxy + dx²−y² − (dxz + dyz)/2 − dz² is −0.10, with z along the axis of Vzz; Pt3's d orbitals hold 9.08 electrons, and dxy + dx²−y² − (dxz + dyz)/2 − dz² is +0.04, with z along the axis of Vzz. These counts move charge from anions to cations, so they compare only between sites with like neighbours, and to about 0.03 electron. A positive imbalance makes Vzz more positive, but uneven p orbitals, which aren't counted, often outweigh it.", "The gradient at Pt1, Pt2 and Pt3 is what is left of large parts that cancel.", "At Ca, Ga1, Ga2 and Sn, a coarser mesh of k-points may change the gradient by up to a quarter, or by 0.04 × 10²¹ V/m² where it is small.", "We haven't compared a gradient at Pt1, Pt2 and Pt3 with measurement, so the known error doesn't cover it."]}, "run_times": {"this_property": ["r²SCAN single point with electric field gradients (10 atoms, 1,960 k-points): 3.5 min on 4 vCPUs (Intel Xeon).", "r²SCAN single point with electric field gradients on a coarser k-mesh as a check (10 atoms, 968 k-points): 94 s on 4 vCPUs (Intel Xeon).", "r²SCAN single point (10 atoms, 432 k-points): 42 s on 4 vCPUs (AMD EPYC).", "Together these used 23 vCPU-minutes."]}}